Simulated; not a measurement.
{"formula": "Pr5Ga3", "space_group": "P4/ncc", "property": "electric field gradients and quadrupole couplings", "method": {"name": "r²SCAN", "program": "our DFT code", "known_error": "These runs use our DFT code's usual PAW data, as the ground state did."}, "notes": ["The gradients are for atoms at rest. Vzz is the tensor's principal value of largest size. A coupling is the size of eQVzz/h, for the isotope's tabulated quadrupole moment Q (Stone, IAEA, INDC(NDS)-0833, 2021). A site's number counts its element's sites in the structure's order.", "The gradients are those of the magnetic state, whose order, uneven filling of the orbitals or slight distortion can give a site a gradient or an asymmetry that the structure's symmetry forbids. Where it makes a site's atoms differ, the largest is given. An NQR line leaves out the hyperfine field of that order, which would split it.", "In our tests on five metals of lanthanides with 4f in the core, each relaxed in both codes, our DFT code's and VASP's gradients at atoms other than the lanthanide and Pt differed by up to a quarter, and small ones and their asymmetries by more.", "Any hyperfine field from the 4f moments of Pr is left out.", "The remaining notes are on the crystal's structure and ground state.", "Pr is calculated as trivalent, with its 4f electrons held in the core, so their moment and levels are left out. Its PAW file is pslibrary's, regenerated with an added f projector that was set by agreement with VASP."], "caution": "Some of these results are doubtful; see the notes after them.", "structure": {"origin_choice": 2, "cell": {"a": 7.963, "c": 14.64}, "sites": [["Pr", "4c", 0.25, 0.25, 0.2164], ["Pr", "16g", 0.0636, 0.5912, 0.1038], ["Ga", "4c", 0.25, 0.25, 0.0041], ["Ga", "8f", 0.1325, 0.8675, 0.25]], "relaxed_in": "r²SCAN", "starting_structure": "a measured one from the Crystallography Open Database"}, "values": {"sites": {"Pr1": {"Vzz_1e21_V_per_m2": null}, "Pr2": {"Vzz_1e21_V_per_m2": null}, "Ga1": {"Vzz_1e21_V_per_m2": -0.71, "asymmetry": 0.0, "Vzz_axis": "along c (towards a neighbouring Pr)", "isotope": "69Ga", "quadrupole_coupling_size_MHz": 2.92, "highest_NQR_line_MHz": 1.46}, "Ga2": {"Vzz_1e21_V_per_m2": 2.48, "asymmetry": 0.81, "Vzz_axis": "at right angles to c (towards a neighbouring Ga)", "isotope": "69Ga", "quadrupole_coupling_size_MHz": 10.3, "highest_NQR_line_MHz": 5.67}}}, "ground_state": {"method": "r²SCAN", "program": "our DFT code", "energy_above_hull_meV_per_atom": 0, "magnetic_order_without_4f_moments": "ferromagnetic", "kind_of_order_is_decided_in_this_method": false}, "notes_on_the_results": {"notes": ["In 10²¹ V/m², Vzz comes out as +5.44 (asymmetry 0.00) at Pr1 and +5.29 (asymmetry 0.56) at Pr2. That isn't given as a value, since the 4f electrons are frozen as a round shell, which leaves out their own gradient.", "By Löwdin's projections in our DFT code, Ga1's p orbital along the axis of Vzz holds 0.87 electrons, and the two across it 0.87 each on average; Ga2's p orbital along the axis of Vzz holds 0.75 electrons, and the two across it 0.86 each on average. These counts move charge from anions to cations, so they compare only between sites with like neighbours, and to about 0.03 electron. In our tests an imbalance of under 0.2 electron followed the gradient poorly.", "Where the asymmetry is near 1, Vzz's sign and axis say little.", "The remaining notes are on the crystal's structure and ground state.", "Learned potentials relaxed some other structures of this formula and put them higher, and DFT didn't calculate them, so one may still be lower.", "The magnetic order is undecided, since the lowest states are too close to rank with confidence. DFT often gives a metal weak moments, outside its 4f shells, that the real one lacks, so this one's may not be real. In the real crystal, ordered 4f spins can induce such weak moments, and set their order."]}, "run_times": {"this_property": ["Our DFT code, r²SCAN single point with electric field gradients (32 atoms, 128 k-points, spin-polarised): 3.3 min on 16 vCPUs (Intel Xeon).", "Our DFT code, r²SCAN single point with electric field gradients on a coarser k-mesh as a check (32 atoms, 64 k-points, spin-polarised): 3.4 min on 16 vCPUs (Intel Xeon).", "Our DFT code, r²SCAN single point, 2 runs (32 atoms, 100 k-points, spin-polarised): 2.7 to 3.2 min each on 16 vCPUs (AMD EPYC).", "Together these used 3.4 vCPU-hours."]}}